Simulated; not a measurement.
{"formula": "Tl2ZrBr2Cl4", "space_group": "C2/m", "property": "band gap", "method": {"name": "HSE06, without phonons or spin–orbit coupling, but for the values that name the coupling", "program": "dft", "known_error": "In our tests on 150 semiconductors to which it gave 1 to 4 eV, HSE06 missed the measured gap by 0.3 eV on average, and was up to about 1 eV too narrow in ionic ones."}, "notes": ["The change that spin–orbit coupling makes to the gap is from HSE06 made self-consistent with it.", "In our tests on five halides of Tl or Pb, HSE06's gap with the coupling was 0.4 to 1.0 eV narrower than the measured one.", "Coordinates of k are in the reciprocal axes of the conventional cell."], "structure": {"cell": {"a": 12.656, "b": 7.02, "c": 7.097, "beta": 124.69}, "sites": [["Tl", "4i", 0.2464, 0, 0.7703], ["Zr", "2a", 0, 0, 0], ["Br", "4i", 0.2515, 0, 0.3029], ["Cl", "8j", 0.0235, 0.2466, 0.78]], "relaxed_in": "r²SCAN+rVV10", "starting_structure": "a calculated one from the Alexandria database"}, "values": {"band_gap_eV": 3.93, "gap_type": "indirect", "valence_top_at": "zone-boundary point k = (0.5, 0.5, −0.5)", "conduction_bottom_at": "Γ", "least_direct_gap_eV": 4.11, "least_direct_gap_at": "zone-boundary point k = (0.5, 0.5, −0.5)", "band_gap_with_spin_orbit_eV": 3.87, "least_direct_gap_with_spin_orbit_eV": 4.06}, "ground_state": {"method": "r²SCAN+rVV10", "program": "dft", "energy_above_hull_meV_per_atom": 2, "band_gap_eV": 3.27, "band_gap_with_spin_orbit_eV": 3.22, "magnetic_order": "none"}, "run_times": {"this_property": ["HSE06 single point with band energies, 2 runs (9 atoms): 6 s (3×3×3 k-mesh, bands at 7 k-points) and 9 s (16 k-points, bands at 1 k-point) on 16 vCPUs.", "HSE06+SOC single point with band energies (9 atoms, 16 k-points, bands at 1 k-point): 20 s on 16 vCPUs (AMD EPYC).", "Together these used 9.3 vCPU-minutes."]}}